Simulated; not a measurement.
{"formula": "C16H14N2OS", "space_group": "P2_1", "property": "band gap under pressure", "method": {"name": "r²SCAN+rVV10, from cells of slightly less and more volume with the shape and atoms relaxed, at 0 K", "program": "dft", "known_error": "In our tests of r²SCAN on nine mostly stiff crystals without moments, the gap's dE/d ln V was on average 1.0 eV from the measured one and its dE/dP 7 meV per GPa, though a soft crystal's error per GPa can be many times that."}, "notes": ["Its molecules, chains or layers are only weakly bound to one another, so the modulus, and any slope per GPa, is rough."], "caution": "The crystal's structure or ground state is in some doubt; see the notes after the results.", "structure": {"cell": {"a": 7.312, "b": 7.414, "c": 12.336, "beta": 95.22}, "sites": [["C", "2a", -0.007, 0, 0.2573], ["C", "2a", 0.0222, 0.0273, 0.7743], ["C", "2a", 0.0126, 0.8693, 0.4358], ["C", "2a", 0.0912, 0.9042, 0.3389], ["C", "2a", 0.1613, 0.4324, 0.5497], ["C", "2a", 0.165, 0.4854, 0.9667], ["C", "2a", 0.1864, 0.5626, 0.7316], ["C", "2a", 0.222, 0.0715, 0.7931], ["C", "2a", 0.2622, 0.5307, 0.6316], ["C", "2a", 0.2573, 0.6366, 0.9264], ["C", "2a", 0.2839, 0.6648, 0.8188], ["C", "2a", 0.3502, 0.964, 0.726], ["C", "2a", 0.3375, 0.7522, 0.0093], ["C", "2a", 0.4275, 0.798, 0.7903], ["C", "2a", 0.4316, 0.1893, 0.2666], ["C", "2a", 0.5072, 0.0824, 0.6941], ["H", "2a", 0.0571, 0.0339, 0.1843], ["H", "2a", 0.0668, 0.6056, 0.1749], ["H", "2a", 0.0872, 0.7936, 0.5007], ["H", "2a", 0.2198, 0.4064, 0.4736], ["H", "2a", 0.2311, 0.2161, 0.7753], ["H", "2a", 0.2291, 0.8584, 0.3286], ["H", "2a", 0.2609, 0.0647, 0.8811], ["H", "2a", 0.2699, 0.9178, 0.652], ["H", "2a", 0.3122, 0.2717, 0.2804], ["H", "2a", 0.3855, 0.0744, 0.216], ["H", "2a", 0.4528, 0.2034, 0.6523], ["H", "2a", 0.4051, 0.6249, 0.234], ["H", "2a", 0.4077, 0.5128, 0.3606], ["H", "2a", 0.5009, 0.8479, 0.8658], ["O", "2a", 0.0437, 0.4192, 0.2919], ["N", "2a", 0.1014, 0.3601, 1.0051], ["N", "2a", 0.3995, 0.846, 0.0782], ["S", "2a", 0.478, 0.6054, 0.6018]], "relaxed_in": "r²SCAN+rVV10", "starting_structure": "a measured one from the Crystallography Open Database"}, "values": {"gap_slope_with_pressure_meV_per_GPa": -94.6, "gap_slope_with_log_volume_eV": 1.1, "least_direct_gap_slope_with_log_volume_eV": 1.09, "hydrostatic_bulk_modulus_GPa": 11.6}, "ground_state": {"method": "r²SCAN+rVV10", "program": "dft", "energy_above_hull_meV_per_atom": 255, "band_gap_eV": 1.96, "magnetic_order": "none"}, "notes_on_the_results": {"notes": ["With 2% less and more volume (steps of 0.02 in ln V), and the shape and atoms relaxed, the pressure changes by +0.25 and −0.21 GPa, which is a bulk modulus of 11.6 GPa. Each 1% of volume changes a by 0.28%, b by 0.32% and c by 0.40%, and the angles too.", "The r²SCAN+rVV10 gap changes by −23 meV when squeezed and by +21 meV when stretched, so dE/d ln V is 1.10 eV and dE/dP is −94.6 meV per GPa.", "The gap stays direct, so the least direct gap has nearly the same slope.", "The remaining notes are on the crystal's structure and ground state.", "Its volume ends 8% smaller than in the measured structure from which it began. The calculation leaves out thermal and zero-point expansion.", "In our tests on crystals of molecules, so narrow a gap in r²SCAN+rVV10 was typically 25 to 40% narrower than HSE06's, which may itself be too narrow."]}, "run_times": {"this_property": ["r²SCAN+rVV10 relaxation in a fixed cell, 9 runs (68 atoms, 60 k-points): from 42 s (1 step) to 3.7 min (11 steps) on 16 vCPUs (Intel Xeon), summing to 21 min.", "r²SCAN+rVV10 single point with band energies, 3 runs (68 atoms, 18 k-points, bands at 38 k-points): 27 to 40 s each on 16 vCPUs (Intel Xeon), summing to 99 s.", "Together these used 6.1 vCPU-hours."]}}